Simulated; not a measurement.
{"formula": "RhGeTe4", "space_group": "C2/m", "property": "electric field gradients and quadrupole couplings", "method": {"name": "r²SCAN+rVV10", "program": "dft", "known_error": "In our tests on 74 crystals, 83 quadrupole couplings of various elements lay typically 10% from the measured ones, and within 25% four times in five, though small ones can be far off."}, "notes": ["The gradients are for atoms at rest. Vzz is the tensor's principal value of largest size. A coupling is the size of eQVzz/h, for the isotope's tabulated quadrupole moment Q (Stone, IAEA, INDC(NDS)-0833, 2021). A site's number counts its element's sites in the structure's order.", "Spin–orbit coupling is left out, which can move the gradients at and beside Te. In our tests it moved some heavy elements' by next to nothing, and Bi's in Bi₂Se₃ by over half."], "caution": "Some of these results are doubtful; see the notes after them.", "structure": {"cell": {"a": 13.031, "b": 4.027, "c": 6.912, "beta": 122.34}, "sites": [["Rh", "2a", 0, 0, 0], ["Ge", "2d", 0, 0.5, 0.5], ["Te", "4i", 0.1373, 0, 0.4536], ["Te", "4i", 0.3734, 0, 0.0258]], "relaxed_in": "r²SCAN+rVV10", "starting_structure": "a calculated one from the Alexandria database"}, "values": {"sites": {"Rh": {"Vzz_1e21_V_per_m2": 2.74, "asymmetry": 0.09}, "Ge": {"Vzz_1e21_V_per_m2": -3.67, "asymmetry": 0.68, "Vzz_axis": "at 22° to its shortest bond (to Te)", "isotope": "73Ge", "quadrupole_coupling_size_MHz": 17.4, "highest_NQR_line_MHz": 2.78}, "Te1": {"Vzz_1e21_V_per_m2": 9.1, "asymmetry": 0.66}, "Te2": {"Vzz_1e21_V_per_m2": 11.7, "asymmetry": 0.67}}}, "ground_state": {"method": "r²SCAN+rVV10", "program": "dft", "energy_above_hull_meV_per_atom": 32, "magnetic_order": "none"}, "notes_on_the_results": {"notes": ["By Löwdin's projections, Ge's p orbital along the axis of Vzz holds 0.86 electrons, and the two across it 0.83 each on average. These counts move charge from anions to cations, so they compare only between sites with like neighbours, and to about 0.03 electron. In our tests an imbalance of under 0.2 electron followed the gradient poorly.", "At Rh, Te1 and Te2, a coarser mesh of k-points may change the gradient by up to a quarter, or by 0.04 × 10²¹ V/m² where it is small."]}, "run_times": {"this_property": ["r²SCAN+rVV10 single point with electric field gradients, 2 runs (6 atoms): 16 s (1,323 k-points) and 24 s (2,560 k-points) on 16 vCPUs (AMD EPYC).", "r²SCAN+rVV10 single point (6 atoms, 576 k-points): 12 s on 16 vCPUs (AMD EPYC).", "Together these used 14 vCPU-minutes."]}}